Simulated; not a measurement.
{"formula": "VFe4AlSi2", "space_group": "R-3m", "property": "refractive index and optical absorption", "method": {"name": "r²SCAN by independent particles, moved to HSE06's gap, without excitons, local fields, phonons or spin–orbit coupling", "program": "dft"}, "notes": ["The onsets share the error of HSE06's gap. In our tests on eight compounds of Cr, Fe, Co or Ni without moments, HSE06's gap was always wider than the measured one, by 0.5 to 2.3 eV, about as much as it lay above plain r²SCAN's.", "The remaining notes are on the crystal's structure and ground state.", "In an intermetallic compound, boride, carbide or silicide of a transition metal, the gap in r²SCAN can be too wide as well as too narrow."], "caution": "Some of these results are doubtful; see the notes after them.", "structure": {"cell": {"a": 3.92, "c": 19.24}, "sites": [["V", "3a", 0, 0, 0], ["Fe", "6c", 0, 0, 0.1236], ["Fe", "6c", 0, 0, 0.3732], ["Al", "3b", 0, 0, 0.5], ["Si", "6c", 0, 0, 0.2486]], "relaxed_in": "r²SCAN", "starting_structure": "a guess, made by putting other elements into another crystal's structure, and relaxing or resizing it with learned potentials"}, "values": {"refractive_index_at_long_wavelengths": 4.59, "electronic_permittivity": 21.1, "refractive_index_at_589_nm": 6.27, "refractive_index_at_589_nm_by_polarisation": {"across c": 6.29, "along c": 6.25}, "birefringence_at_long_wavelengths": 0.02, "birefringence_at_589_nm": 0.04, "abbe_number": null, "onset_of_direct_absorption_at_1_per_μm_eV": 1.71, "onset_above_band_gap_eV": 0.3, "onset_of_direct_absorption_at_10_per_μm_eV": 1.84, "direct_absorption_at_589_nm_per_μm": 29, "efficiency_of_an_ideal_solar_cell_0.5_μm_thick_by_direct_absorption_percent": 22.5}, "ground_state": {"method": "r²SCAN", "program": "dft", "energy_above_hull_meV_per_atom": 0, "magnetic_order": "none"}, "notes_on_the_results": {"notes": ["The shift to HSE06's gap, of 0.98 eV, is probably set by d or f levels. It would then be false for the other transitions, and this spectrum far from the real one.", "Every transition is moved up by 0.98 eV, which makes the least direct gap 1.71 eV, as in HSE06. The band gap in HSE06 is 1.42 eV, and without phonons nothing is absorbed between the two.", "The transition across r²SCAN's least direct gap, at Γ, is allowed: its Kane energy 2|p|²/m is 1.13 eV, as a mean over polarisations. Several states lie at each end, and the Kane energy is summed over those at one end.", "Up to 9 eV, the mean ε₂, smoothed, has peaks of 36 at 3.7 eV and 12 at 6.8 eV.", "Light of 589 nm lies above the direct gap, so the index there is the real part of a complex one, which we haven't tested and which can change fast with the wavelength. The mean index doesn't rise from 656 nm to 486, where it is 6.05 and 5.53, so it has no Abbe number.", "Sunlight (AM1.5G) offers 32.1 mA/cm² above the band gap of 1.42 eV, of which a film 500 nm thick on a mirror, with no reflection at its front, absorbs 22.0 by direct transitions. With only the radiative loss of a perfect absorber with that gap, a film's efficiency would be 22.5%. That is as uncertain as the absorption near the edge.", "The shift exceeds the gap that it corrects, so the strength of the absorption near the edge is uncertain."], "on_the_method": {"known_error": "In our test on pyrite, in which so large a shift was set by d levels, this method put the edge of absorption over 1 eV too high."}}, "run_times": {"this_property": ["HSE06 single point with band energies (8 atoms, 196 k-points, bands at 2 k-points): 17 s on 16 vCPUs (AMD EPYC).", "r²SCAN single point with independent-particle optics, 2 runs (8 atoms, 392 k-points): 20 s (1 k-point for the optics, 36 empty bands) and 4.0 min (46 empty bands) on 4 vCPUs (AMD EPYC).", "Together these used 22 vCPU-minutes."]}}